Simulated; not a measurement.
{"formula": "CaB2C6", "space_group": "Fmm2", "property": "dielectric response", "method": {"name": "r²SCAN perturbation theory, at 0 K", "program": "dft", "known_error": "In our tests against measurements, in r²SCAN, electronic permittivities of main-group and closed-shell compounds were typically 4% too high (65 crystals), and static ones under 20 were 4% off (85, mostly measured at room temperature)."}, "notes": ["In our tests on crystals that have gaps under 1.5 eV and no Pb or Bi, the electronic permittivity was up to 40% off.", "The indices and the reflectance, at normal incidence, hold well below the gap and above the vibrations, and the polarisability is by Clausius and Mossotti's relation. A single permittivity is a mean over directions, and the single index and the reflectance follow from the mean electronic permittivity. The principal indices are listed lowest first, and the birefringence is their spread.", "Tensors have x along a and y in the plane of a and b, and a Born tensor is that of the atom at its site's listed position, with a row for each direction of the field. An element's sites are numbered in the structure's order.", "The listed frequencies are harmonic, at Γ and transverse, with each degenerate set given once. Stability away from Γ wasn't calculated.", "The static permittivity is for a cell that keeps its shape, so it leaves out any part from a piezoelectric strain."], "caution": "Some of these results are doubtful; see the notes after them.", "values": {"static_permittivity": 14.0, "electronic_permittivity": 10.1, "ionic_permittivity": 3.91, "refractive_index": 3.18, "principal_refractive_indices": [1.876, 3.587, 3.741], "birefringence": 1.865, "reflectance_below_the_gap": 0.272, "electronic_polarisability_Å3_per_formula_unit": 18.4, "static_permittivity_tensor": [[20.0, 0, 0], [0, 5.56, 0], [0, 0, 16.6]], "electronic_permittivity_tensor": [[14.0, 0, 0], [0, 3.52, 0], [0, 0, 12.9]], "born_charges_e": [{"site": "Ca", "mean": 2.31, "tensor": [[1.85, 0, 0], [0, 3.44, 0], [0, 0, 1.65]]}, {"site": "B", "mean": 1.28, "tensor": [[1.48, 0, 0], [0, -0.09, 0.01], [0, 0.02, 2.45]]}, {"site": "C1", "mean": 1.61, "tensor": [[3.33, 0.06, 0], [-0.02, -0.26, 0], [0, 0, 1.77]]}, {"site": "C2", "mean": -1.95, "tensor": [[-2.32, 0.06, 0], [0.13, -0.75, 0], [0, 0, -2.78]]}, {"site": "C3", "mean": -2.1, "tensor": [[-3.41, 0, 0], [0, -0.62, -0.12], [0, 0.14, -2.26]]}], "infrared_active_frequencies_cm-1": [108, 129, 317, 391, 452, 477, 562, 596, 597, 655, 697, 853, 1143, 1164, 1178, 1199, 1217, 1267, 1400, 1424], "permittivity_that_each_adds": [1.5, 0.91, 0.67, 0.01, 0.0, 0.0, 0.01, 0.0, 0.0, 0.0, 0.0, 0.01, 0.0, 0.26, 0.0, 0.03, 0.0, 0.0, 0.28, 0.22], "other_optical_frequencies_cm-1": [531, 1130, 1187, 1258], "highest_polar_longitudinal_frequency_cm-1": 1461}, "structure": {"cell": {"a": 5.145, "b": 8.849, "c": 9.01}, "sites": [["Ca", "4a", 0, 0, 0], ["B", "8c", 0, 0.2422, 0.336], ["C", "8b", 0.25, 0.25, 0.0841], ["C", "8b", 0.25, 0.25, 0.4234], ["C", "8c", 0, 0.2483, 0.1648]], "relaxed_in": "r²SCAN", "starting_structure": "a calculated one from the Materials Project"}, "ground_state": {"method": "r²SCAN", "program": "dft", "energy_above_hull_meV_per_atom": 42, "magnetic_order": "none"}, "notes_on_the_results": {"notes": ["The k-mesh may be coarse for the vibrations. It wasn't refined further, since a small error in their forces would change the static permittivity by under 4%.", "The least direct gap is only 0.74 eV in r²SCAN, whose gaps are usually too narrow, so the electronic permittivity and the figures that grow with it may be too large. In our tests r²SCAN's ε∞ was 7% above measurement in GaAs, but 29% in Cu₂O, whose band edge has d states.", "Of the 3.91 that the ions add to the mean permittivity, 1.50 comes from the vibration at 108 cm⁻¹ (kinetic energy 66% Ca and 28% C), 0.91 from that at 129 cm⁻¹ (69% Ca and 24% C) and 0.67 from that at 317 cm⁻¹ (69% Ca and 23% C). The polar vibrations' mean frequency, weighted by what each adds and taken over inverse squares, is 143 cm⁻¹.", "The lowest optical vibration's kinetic energy is 66% Ca and 28% C, and the highest one's 55% C and 45% B.", "The remaining notes are on the crystal's structure and ground state.", "At its size, the gap in r²SCAN is typically 20 to 40% too narrow, by our tests, and can be under half the real one."]}, "run_times": {"this_property": ["r²SCAN DFPT Γ-point phonons, permittivity and Born charges with their ground state (9 atoms, 360 k-points, 1,080-point k-mesh for the density and further k-points of its own for the field's response): 4.4 min on 4 vCPUs (Intel Xeon Platinum 8488C)."]}}